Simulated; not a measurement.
{"formula": "C24H23BrO3", "space_group": "P1", "property": "spin–orbit splittings at the band edges", "method": {"name": "r²SCAN with spin–orbit coupling", "program": "dft", "known_error": "In our tests on 11 semiconductors with no atom heavier than tellurium, r²SCAN's split-off energies were typically 5% under the measured ones (in Carrier and Wei, arXiv:cond-mat/0403409), while its gaps are usually too narrow, and its spin splittings have had only one test against measurement (Sakano et al., arXiv:1205.3005)."}, "notes": ["The bands, and so the gap, were made self-consistent with spin–orbit coupling, with no atom moved.", "Coordinates of k are in the reciprocal axes of the conventional cell.", "The remaining notes are on the crystal's structure and ground state.", "In a crystal of molecules, the gap in r²SCAN+rVV10 was typically 35 to 45% narrower than by G₀W₀ in our tests."], "values": {"r²SCAN_gap_without_the_coupling_eV": 2.87, "r²SCAN_gap_with_the_coupling_eV": 2.88, "valence_top_at": "zone-boundary point k = (−0.5, 0.5, 0.5)", "conduction_bottom_at": "zone-boundary point k = (0, 0.5, 0)", "valence_spin_splitting_meV": 0, "valence_spin_splitting_coefficient_α_eV_Å": "under 0.05", "conduction_spin_splitting_meV": 0, "conduction_spin_splitting_coefficient_α_eV_Å": "under 0.05"}, "structure": {"cell": {"a": 5.729, "b": 8.743, "c": 10.015, "alpha": 94.52, "beta": 98.27, "gamma": 100.32}, "sites": [["C", "1a", 0, 0, 0], ["C", "1a", 0.0087, 0.2859, 0.0339], ["C", "1a", 0.0257, 0.4142, 0.9404], ["C", "1a", 0.0922, 0.873, 0.9541], ["C", "1a", 0.1105, 0.151, 0.9823], ["C", "1a", 0.1568, 0.1125, 0.5477], ["C", "1a", 0.1598, 0.9767, 0.4709], ["C", "1a", 0.2935, 0.8955, 0.8901], ["C", "1a", 0.3143, 0.1738, 0.9194], ["C", "1a", 0.4047, 0.046, 0.8729], ["C", "1a", 0.5549, 0.5913, 0.5024], ["C", "1a", 0.565, 0.9139, 0.2467], ["C", "1a", 0.5636, 0.7735, 0.1739], ["C", "1a", 0.5857, 0.6866, 0.6401], ["C", "1a", 0.6083, 0.5808, 0.7536], ["C", "1a", 0.7628, 0.5051, 0.4947], ["C", "1a", 0.7642, 0.1255, 0.4273], ["C", "1a", 0.7628, 0.9841, 0.3474], ["C", "1a", 0.7623, 0.699, 0.195], ["C", "1a", 0.7811, 0.3988, 0.6076], ["C", "1a", 0.815, 0.4961, 0.7434], ["C", "1a", 0.9588, 0.1886, 0.5258], ["C", "1a", 0.96, 0.7662, 0.2893], ["C", "1a", 0.9639, 0.9079, 0.3686], ["H", "1a", 0.0105, 0.7562, 0.9712], ["H", "1a", 0.1145, 0.7101, 0.3055], ["H", "1a", 0.3024, 0.1635, 0.6288], ["H", "1a", 0.3134, 0.9199, 0.4882], ["H", "1a", 0.3651, 0.7952, 0.8567], ["H", "1a", 0.4023, 0.2912, 0.9071], ["H", "1a", 0.385, 0.506, 0.488], ["H", "1a", 0.4119, 0.9714, 0.2289], ["H", "1a", 0.4087, 0.718, 0.1002], ["H", "1a", 0.4323, 0.744, 0.6464], ["H", "1a", 0.4414, 0.4944, 0.7455], ["H", "1a", 0.5433, 0.6659, 0.4202], ["H", "1a", 0.5629, 0.0641, 0.8237], ["H", "1a", 0.6101, 0.181, 0.4074], ["H", "1a", 0.6172, 0.3092, 0.5976], ["H", "1a", 0.6368, 0.6463, 0.854], ["H", "1a", 0.7437, 0.4377, 0.3959], ["H", "1a", 0.7462, 0.7796, 0.6525], ["H", "1a", 0.7565, 0.5874, 0.1375], ["H", "1a", 0.8234, 0.2477, 0.0484], ["H", "1a", 0.8442, 0.9823, 0.0511], ["H", "1a", 0.9325, 0.5897, 0.5069], ["H", "1a", 0.9871, 0.5778, 0.7588], ["O", "1a", 0.1982, 0.5171, 0.9435], ["O", "1a", 0.8231, 0.392, 0.8501], ["O", "1a", 0.9832, 0.3234, 0.6091], ["Br", "1a", 0.1821, 0.374, 0.2174]], "relaxed_in": "r²SCAN+rVV10", "starting_structure": "a measured one from the Crystallography Open Database"}, "ground_state": {"method": "r²SCAN+rVV10", "program": "dft", "energy_above_hull_meV_per_atom": 169, "magnetic_order": "none"}, "notes_on_the_results": {"notes": ["Without the coupling, neither edge is a threefold level that lies clear of the other bands, so no split-off energy is given.", "Spins at the valence edge: the band's two branches lie within 1 meV of each other. Near the zone-boundary point k = (−0.5, 0.5, 0.5) they have no splitting that is linear in k, or one with a coefficient under 0.05 eV Å.", "Spins at the conduction edge: the band's two branches lie within 1 meV of each other. Near the zone-boundary point k = (0, 0.5, 0) they have no splitting that is linear in k, or one with a coefficient under 0.05 eV Å. The fit gives about 0.017, which is too small to be resolved here.", "The remaining notes are on the crystal's structure and ground state.", "Its volume ends 6% smaller than in the measured structure from which it began. The calculation leaves out thermal and zero-point expansion."]}, "run_times": {"this_property": ["r²SCAN single point, 2 runs (51 atoms): 8 s (20 k-points) and 25 s (84 k-points) on 16 vCPUs (AMD EPYC).", "r²SCAN single point with band energies, 3 runs (51 atoms, 20 k-points): from 16 s (bands at 15 k-points) to 33 s (bands at 85 k-points) on 16 vCPUs (AMD EPYC), summing to 70 s.", "r²SCAN+SOC single point with band energies (51 atoms, 20 k-points, with a search for the band edges over many further k-points): 1.8 min on 16 vCPUs (AMD EPYC).", "Together these used 57 vCPU-minutes."]}}